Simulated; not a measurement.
{"formula": "Al2O3", "space_group": "Pbcn", "property": "core-level binding energy in X-ray photoemission", "of": {"line": "O 1s"}, "method": {"name": "HSE06 without the valence electrons' spin–orbit coupling, with a core electron taken out of one atom in a supercell of 80 atoms, and the valence electrons relaxed (ΔSCF)", "program": "dft", "known_error": "In our tests without moments, this calculation in HSE06 missed 25 measured lines of B to Ti by 0.45 eV on average, mostly on the low side."}, "notes": ["The hole leaves the supercell charged. The DFT code adds 0.75 eV for its periodic images, with the electrons' permittivity of 3.2 that it gives in r²SCAN.", "Counted from the valence band's top, an energy tells as much of that top as of the atom's charge, and a spectrum that is counted from the Fermi level would lie higher.", "The sites of O are numbered as the structure lists them, and a value without a site is the mean over its atoms.", "The energies are the calculation's own, with no measured line to set their scale. In the supercell, the DFT code's search for a lower state of the electrons was off. Satellites, vibrations and surfaces are left out.", "The remaining notes are on the crystal's structure and ground state.", "The gap in r²SCAN is typically 20 to 30% too narrow, by our tests."], "values": {"binding_energy_from_the_valence_band_top_eV": 527.19, "binding_energy_from_the_valence_band_top_by_site_eV": {"O1": 527.12, "O2": 527.22}, "counted_from": "the valence band's top"}, "structure": {"cell": {"a": 7.018, "b": 4.798, "c": 4.939}, "sites": [["Al", "8d", 0.1093, 0.2479, 0.031], ["O", "4c", 0, 0.9501, 0.25], ["O", "8d", 0.1541, 0.393, 0.3981]], "relaxed_in": "r²SCAN", "starting_structure": "a calculated one from the Materials Project"}, "ground_state": {"method": "r²SCAN", "program": "dft", "energy_above_hull_meV_per_atom": 101, "magnetic_order": "none"}, "notes_on_the_results": {"notes": ["The same calculation in plain r²SCAN gives a mean of 528.67 eV. Part of that difference is the core's own, and alike in all of the element's crystals.", "The remaining notes are on the crystal's structure and ground state.", "The crystal lies 101 meV per atom above another structure of this formula, a measured one (COD 2300448) in space group R-3c."]}, "run_times": {"this_property": ["HSE06 single point (20 atoms, 32 k-points): 11 s on 16 vCPUs (Intel Xeon).", "r²SCAN DFPT permittivity and Born charges with their ground state (20 atoms, 72 k-points, further k-points of its own for the field's response): 12 s on 4 vCPUs (AMD EPYC 9R45).", "pydefect, image-charge correction: 2 s on 4 vCPUs (AMD EPYC).", "HSE06 ΔSCF core-level binding energy from a ground state and a spin-polarised core-hole run, 2 runs (80 atoms, 8 k-points): 15 to 16 min each on 16 vCPUs (Intel Xeon).", "r²SCAN single point (20 atoms, 32 k-points): 4 s on 4 vCPUs (AMD EPYC).", "r²SCAN ΔSCF core-level binding energy from a ground state and a spin-polarised core-hole run, 2 runs (80 atoms, 8 k-points): 54 to 84 s each on 16 vCPUs (Intel Xeon).", "Together these used 9.0 vCPU-hours."]}}